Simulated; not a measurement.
{"film": "amorphous In–Ga–Zn oxide (In:Ga:Zn = 2:2:1)", "defect": "none", "method": "Plane-wave PAW DFT in VASP 6.6.1, with the potentials In_d, Ga_d_GW, Zn, O and H, at 450 eV, in a periodic amorphous cell of about 72 metal atoms, made self-consistent at the one k-point (¼, ¼, ¼). Each run begins with a rough one in PBEsol, which in a charged cell gives a BRMIX warning, as it starts from neutral atoms. Every run is a single point at a structure that r²SCAN relaxed in our DFT code, in a cell that a learned potential had quenched. r²SCAN and LAK are meta-GGAs, and HSE06 is a screened hybrid. A shift is a core electron's binding energy, as XPS sees it, less its element's mean in the perfect cell. An initial-state shift has no hole, and is that of the depth of r²SCAN's 1s level, for the metals too. A shift with the hole comes from the cost in total energy of taking an electron from one atom's O 1s, In 3d, Ga 2p or Zn 2p shell and out of the cell, while the valence electrons relax, without spin, and the atoms and the other core electrons are held. That cost less the 1s level's depth is set against its mean over eight O, or two atoms of that metal, drawn at random from the perfect cell, and the difference is added to the initial-state shift. So a cell's drawn atoms of one element have the same mean shift in every method, and the methods' agreement on the metals is partly by construction. The crystals were relaxed in r²SCAN in VASP, and then run likewise. In, Ga and Zn count as bonded to O within 2.65, 2.35 and 2.5 Å, and to H within 2.45, 2.2 and 2.25, and H to O within 1.3.", "film's_making": "The film is modelled by 8 cubic, periodic and stoichiometric cells of 168 atoms, with no surface and no hydrogen of their own. A learned potential cooled each from a melt, at 10 K/ps from 1,900 to 700 K, at no pressure. r²SCAN relaxed the cells to zero pressure, though a cube keeps a shear stress of about 1 GPa, and aged them: it put a vacancy (neutral, and +2) or a proton at each O, or a hydride beside each metal atom, relaxed, undid that and relaxed again, and kept any form that was over 0.04 eV lower with no O–O or metal–metal bond. A wider search can still find lower ones. A sputtered or ALD film isn't made so, and its structure may differ.", "known_errors": "An initial-state shift can have the wrong sign beside a defect: in our first 450 or so defects, r²SCAN's hole added 0.4 to 1.0 eV at a hydroxyl, and took 0.3 to 1.0 eV from a metal with trapped electrons, 0.2 ± 0.1 from a hydride's metal and 0.1 ± 0.2 from an O beside a vacancy. Beside a charged defect that was alone, with no free carriers, the shifts would be roughly 0.2 eV higher for each positive charge and lower for each negative one, which can be 100% of them, and that isn't added. The few drawn atoms leave the zero of the shifts with a hole unsure by about 0.04 eV, or 8% of a shift of 0.5 eV. In five defects' cells, a cutoff of 600 eV or four k-points moved r²SCAN's shifts by at most 0.01 eV, or 2% of their mean size. Between gases, such shifts were within about 5% of those of PySCF with all electrons, though each metal had only two or three gases. No larger cell was tried, and no second code has repeated a film.", "lab_check": "Against hydroxyls' measured O 1s shifts in eight crystalline hydroxides and oxyhydroxides, r²SCAN's were 14% (0.16 eV) off on average, mostly too small, which passes our bar of 25%. LAK's and HSE06's were 12% off. In amorphous InGaZnO₄, ZnGa₂O₄ and ZnAl₂O₄, seven separations of O 1s from a metal's line, less the same in that metal's own oxide, were 92% (0.23 eV) off in r²SCAN, which misses that bar, though the sources themselves scatter by 0.1 to 0.3 eV. The shifts of metal–metal bonds in GaSe and InSe had the right sign and were 33% too small, but are too few for a test. No shift at a vacancy or a hydride was checked.", "series": "XPS shifts: perfect cells of amorphous In–Ga–Zn oxide (In:Ga:Zn = 2:2:1)", "cell": {"name": "cell 6", "atoms": "In28 Ga28 Zn14 O98", "side_Å": 13.03, "film's_density_g/cm³": 5.88}, "atoms": [{"line": "In 3d of atom 7", "neighbours": "O at 2.06, 2.07, 2.14, 2.15, 2.37 and 2.45 Å; nearest metal Ga at 2.97 Å", "initial-state_shift_in_r²SCAN_eV": -0.1, "shift_with_the_hole_eV": {"r²SCAN": -0.08, "LAK": -0.07, "HSE06": -0.09}}, {"line": "In 3d of atom 16", "neighbours": "O at 2.04, 2.11, 2.14, 2.14 and 2.33 Å; nearest metal Ga at 2.90 Å", "initial-state_shift_in_r²SCAN_eV": 0.01, "shift_with_the_hole_eV": {"r²SCAN": -0.01, "LAK": -0.02, "HSE06": -0.01}}, {"line": "Ga 2p of atom 44", "neighbours": "O at 1.82, 1.84, 1.85 and 1.86 Å; nearest metal Zn at 2.75 Å", "initial-state_shift_in_r²SCAN_eV": 0.24, "shift_with_the_hole_eV": {"r²SCAN": 0.27, "LAK": 0.26, "HSE06": 0.27}}, {"line": "Ga 2p of atom 46", "neighbours": "O at 1.88, 1.89, 1.95, 2.01 and 2.08 Å; nearest metal Zn at 2.80 Å", "initial-state_shift_in_r²SCAN_eV": -0.08, "shift_with_the_hole_eV": {"r²SCAN": -0.11, "LAK": -0.1, "HSE06": -0.11}}, {"line": "Zn 2p of atom 58", "neighbours": "O at 1.99, 2.03, 2.05, 2.09 and 2.44 Å; nearest metal Zn at 2.97 Å", "initial-state_shift_in_r²SCAN_eV": 0.11, "shift_with_the_hole_eV": {"r²SCAN": 0.11, "LAK": 0.11, "HSE06": 0.11}}, {"line": "Zn 2p of atom 67", "neighbours": "O at 1.99, 1.99, 2.07, 2.16 and 2.43 Å; nearest metal Ga at 2.75 Å", "initial-state_shift_in_r²SCAN_eV": 0.15, "shift_with_the_hole_eV": {"r²SCAN": 0.16, "LAK": 0.16, "HSE06": 0.16}}, {"line": "O 1s of atom 81", "neighbours_(and_how_many_O_each_metal_has)": "Ga at 1.86 Å (4 O), Ga at 1.88 Å (4 O), In at 2.18 Å (5 O)", "initial-state_shift_in_r²SCAN_eV": 0.08, "shift_with_the_hole_eV": {"r²SCAN": 0.22, "LAK": 0.21, "HSE06": 0.22}}, {"line": "O 1s of atom 91", "neighbours_(and_how_many_O_each_metal_has)": "Ga at 1.84 Å (4 O), Ga at 1.86 Å (4 O), In at 2.27 Å (5 O)", "initial-state_shift_in_r²SCAN_eV": 0.08, "shift_with_the_hole_eV": {"r²SCAN": 0.22, "LAK": 0.24, "HSE06": 0.22}}, {"line": "O 1s of atom 93", "neighbours_(and_how_many_O_each_metal_has)": "Ga at 1.89 Å (5 O), In at 2.06 Å (6 O), In at 2.25 Å (5 O)", "initial-state_shift_in_r²SCAN_eV": -0.1, "shift_with_the_hole_eV": {"r²SCAN": -0.24, "LAK": -0.24, "HSE06": -0.24}}, {"line": "O 1s of atom 121", "neighbours_(and_how_many_O_each_metal_has)": "Ga at 1.84 Å (4 O), In at 2.11 Å (5 O), In at 2.22 Å (5 O)", "initial-state_shift_in_r²SCAN_eV": -0.01, "shift_with_the_hole_eV": {"r²SCAN": -0.07, "LAK": -0.05, "HSE06": -0.06}}, {"line": "O 1s of atom 122", "neighbours_(and_how_many_O_each_metal_has)": "Ga at 1.97 Å (5 O), In at 2.17 Å (5 O), In at 2.32 Å (5 O), In at 2.33 Å (5 O)", "initial-state_shift_in_r²SCAN_eV": 0.25, "shift_with_the_hole_eV": {"r²SCAN": -0.03, "LAK": -0.03, "HSE06": -0.02}}, {"line": "O 1s of atom 124", "neighbours_(and_how_many_O_each_metal_has)": "Ga at 1.85 Å (4 O), Ga at 1.96 Å (5 O), In at 2.09 Å (6 O)", "initial-state_shift_in_r²SCAN_eV": -0.16, "shift_with_the_hole_eV": {"r²SCAN": -0.05, "LAK": -0.06, "HSE06": -0.05}}, {"line": "O 1s of atom 132", "neighbours_(and_how_many_O_each_metal_has)": "Ga at 1.95 Å (5 O), Zn at 2.09 Å (5 O), In at 2.11 Å (5 O), In at 2.15 Å (6 O)", "initial-state_shift_in_r²SCAN_eV": -0.11, "shift_with_the_hole_eV": {"r²SCAN": -0.11, "LAK": -0.13, "HSE06": -0.12}}, {"line": "O 1s of atom 152", "neighbours_(and_how_many_O_each_metal_has)": "Ga at 1.86 Å (4 O), Ga at 1.90 Å (5 O), In at 2.14 Å (6 O)", "initial-state_shift_in_r²SCAN_eV": 0.06, "shift_with_the_hole_eV": {"r²SCAN": 0.16, "LAK": 0.16, "HSE06": 0.17}}], "initial-state_shifts_of_all_its_atoms_in_r²SCAN_eV": {"In": {"atoms": 28, "standard_deviation": 0.27, "least": -0.48, "most": 0.53, "mean_by_neighbours,_where_three_or_more_have_them": {"the 18 with 5 O": 0.0, "the 9 with 6 O": -0.06}}, "Ga": {"atoms": 28, "standard_deviation": 0.18, "least": -0.41, "most": 0.32, "mean_by_neighbours,_where_three_or_more_have_them": {"the 19 with 4 O": 0.0, "the 9 with 5 O": 0.0}}, "Zn": {"atoms": 14, "standard_deviation": 0.32, "least": -0.57, "most": 0.53, "mean_by_neighbours,_where_three_or_more_have_them": {"the 8 with 4 O": 0.04, "the 5 with 5 O": -0.06}}, "O": {"atoms": 98, "standard_deviation": 0.32, "least": -0.91, "most": 0.91, "mean_by_neighbours,_where_three_or_more_have_them": {"the 5 with Ga2Zn": 0.02, "the 21 with In2Ga": -0.11, "the 4 with In2Ga2": 0.27, "the 6 with In2GaZn": 0.03, "the 4 with In2Zn": -0.47, "the 3 with In3Ga": 0.17, "the 6 with In3Zn": -0.01, "the 13 with InGa2": 0.14, "the 7 with InGa2Zn": 0.13, "the 11 with InGaZn": -0.06, "the 7 with InGaZn2": 0.02}}}, "mean_binding_energy_of_O_1s_less_a_metal_line's,_less_the_same_in_its_crystalline_oxide_eV": {"In 3d, against In₂O₃": {"r²SCAN": 0.12, "LAK": 0.14, "HSE06": 0.09}, "Ga 2p, against β-Ga₂O₃": {"r²SCAN": -0.29, "LAK": -0.26, "HSE06": -0.28}, "Zn 2p, against ZnO": {"r²SCAN": -0.34, "LAK": -0.35, "HSE06": -0.28}}, "mean_seconds_for_one_hole_on_16_vCPUs,_with_the_last_two_starting_from_r²SCAN's_orbitals": {"the start in PBEsol": 247, "r²SCAN": 452, "LAK": 575, "HSE06": 2835}, "run_times": ["r²SCAN ground state, with core levels and field gradients, in VASP (168 atoms): 792 s on 16 vCPUs (Intel Xeon).", "single points with a core hole in r²SCAN, then LAK, then HSE06, in VASP, 14 runs (168 atoms): 2,940 to 5,321 s each on 16 vCPUs (AMD EPYC, Intel Xeon).", "LAK ground state, with core levels and field gradients, in VASP (168 atoms): 1,017 s on 16 vCPUs (AMD EPYC).", "HSE06 ground state, with core levels and field gradients, in VASP (168 atoms): 2,807 s on 16 vCPUs (Intel Xeon)."]}